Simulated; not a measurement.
{"formula": "Hf7TiO16", "space_group": "P1", "property": "point defect", "of": {"defect": "interstitial O"}, "method": {"name": "HSE06 supercell at one k-point, with the atoms held where r²SCAN left them after a search in PBEsol, and corrected for its size", "program": "VASP 6.6.1, with our DFT code for the band gap and the permittivities, and pydefect 0.10.1 for the correction", "known_error": "This sort of defect wasn't checked systematically, but donors' levels deeper than 0.1 eV were 0.3 eV from measured ones on average, and anion vacancies' 0.5 eV."}, "notes": ["Charges from +2 to −2 were calculated, in a supercell of 96 atoms whose images lie 10.1 Å apart. There, at one mean-value k-point, away from Γ, VASP relaxed 16 defect structures with PBEsol, and then, with r²SCAN, the best at each charge that the defect held. A relaxation stops, often at its first step in the second functional, once it is predicted to gain under 4 meV more in the first or 8 meV in the second, and that gain is counted. One that runs out of steps may have up to 50 meV left. The size correction (after Kumagai and Oba) uses a static permittivity of 22 to 30 by axis.", "Each charge's spin was chosen in PBEsol, at a k-point that splits degenerate levels, so a higher one may be the true one. Only its likeliest places were calculated, so a lower one may have been missed. Only the nearest neighbours are listed, so longer bonds may be left out.", "In such a compound of Ti, HSE06's gap may be too wide as well as too narrow, and the levels' depths err with it.", "The remaining notes are on the crystal's structure and ground state.", "In a wide-gap oxide of Ti, V, Nb, Ta, Mo or W, the gap in r²SCAN is typically 0 to 15% below the measured edge of absorption, by our tests."], "caution": "Some of these results are doubtful; see the notes after them.", "values": {"host_band_gap_eV": 4.75, "stable_charges": [1, 0, -2], "further_charges_may_be_stable": true, "transition_levels": [{"charges": "+1/0", "above_valence_band_eV": 1.17, "below_conduction_band_eV": 3.58}, {"charges": "0/-2", "above_valence_band_eV": 2.04, "below_conduction_band_eV": 2.7}]}, "structure": {"cell": {"a": 7.06, "b": 7.124, "c": 7.235, "alpha": 118.87, "beta": 119.17, "gamma": 90.49}, "sites": [["Hf", "1a", 0, 0, 0], ["Hf", "1a", 0.0075, 0.5163, 0.0634], ["Hf", "1a", 0.0269, 0.5351, 0.5632], ["Hf", "1a", 0.4781, 0.4805, 0.4979], ["Hf", "1a", 0.4913, 0.5043, 0.9958], ["Hf", "1a", 0.5164, 0.0303, 0.5565], ["Hf", "1a", 0.9709, 0.9864, 0.4948], ["Ti", "1a", 0.5167, 0.0335, 0.071], ["O", "1a", 0.0901, 0.3517, 0.2545], ["O", "1a", 0.1578, 0.5201, 0.8902], ["O", "1a", 0.1704, 0.915, 0.8098], ["O", "1a", 0.2937, 0.1664, 0.6597], ["O", "1a", 0.3516, 0.706, 0.3921], ["O", "1a", 0.3646, 0.1249, 0.3001], ["O", "1a", 0.3793, 0.6273, 0.7487], ["O", "1a", 0.4819, 0.3355, 0.1593], ["O", "1a", 0.5891, 0.8594, 0.2433], ["O", "1a", 0.6491, 0.0246, 0.9026], ["O", "1a", 0.6568, 0.4096, 0.7998], ["O", "1a", 0.8001, 0.6686, 0.6678], ["O", "1a", 0.8363, 0.2129, 0.3938], ["O", "1a", 0.8638, 0.6293, 0.3029], ["O", "1a", 0.8755, 0.1294, 0.7555], ["O", "1a", 0.9851, 0.8443, 0.1669]], "relaxed_in": "r²SCAN", "starting_structure": "an ordered model of a disordered alloy, made by putting other elements into a structure from the Materials Project or the Crystallography Open Database and relaxing it with the learned potential PET-OMat"}, "ground_state": {"method": "r²SCAN", "program": "our DFT code", "energy_above_hull_meV_per_atom": 38, "magnetic_order": "none"}, "notes_on_the_results": {"notes": ["VASP then ran HSE06 on five of the defect's structures and on the perfect cell, with the atoms held. Those are the states that were stable in r²SCAN or might become so, and the hybrid hasn't tested any other charge. The valence-band top is the perfect cell's highest level, moved by r²SCAN's step from its k-point to the true top, and the gap of 4.7 eV is HSE06's by our DFT code. These values leave out spin–orbit coupling, which hardly changes the ground state's gap.", "The study in r²SCAN has these doubts. At a charge of +2, but for the move of the valence-band top to HSE06's, holes are bound hardly more deeply than in the perfect crystal, if at all, and may lie on the host. So that charge isn't counted. Whether a charge more positive than +1 is stable isn't known, since that turns on an energy that this method can't give. The hybrid ran only on its structures, so a level beside a charge of +2 isn't settled here either.", "As the Fermi level rises through the gap, the defect's charge goes from +1 to 0, then −2. (+1/0) lies 1.17 eV above the valence-band top and 3.58 eV below the conduction-band bottom. (0/−2) lies 2.04 eV above the valence-band top and 2.70 eV below the conduction-band bottom. It takes more than one electron at once (negative U), and there the charge −1 lies 0.54 eV higher.", "Counting from the valence-band top, the study from r²SCAN's energies, in the same gap, has (+2/+1) at 0.26 eV; (+1/0) at 1.24 eV; (0/−2) at 1.97 eV. Not all of that study's levels are settled.", "At a charge of −2, it has 3 Hf at 2.06 to 2.09 Å and 5 O at 2.31 to 2.50 Å, and one O atom has moved 0.9 Å away from it. At a charge of 0, it has 1 O at 1.49 Å, and one O atom has moved 0.8 Å away from it. At a charge of +1, with one unpaired electron and 79% of the atoms' spin on two O, it has 1 O at 1.37 Å.", "At a charge of +1, HSE06 leaves a force of 2.2 eV/Å, net of any in the perfect cell, on an atom, so that state might gain up to some tenths of an eV by relaxing."]}, "run_times": {"this_property": ["Our DFT code, r²SCAN single point (24 atoms, 48 k-points): 14 s on 16 vCPUs (AMD EPYC).", "Our DFT code, HSE06 single point with band energies (24 atoms, 3×3×3 k-mesh, bands at 2 k-points): 3.2 min on 16 vCPUs (AMD EPYC).", "Our DFT code, r²SCAN single point with band energies (24 atoms, 4×4×4 k-mesh, bands at 4 k-points): 16 s on 16 vCPUs (AMD EPYC).", "Our DFT code, r²SCAN DFPT Γ-point phonons, permittivity and Born charges with their ground state (24 atoms, 48 k-points, further k-points of its own for the field's response): 3.3 min on 16 vCPUs (AMD EPYC).", "pydefect, finite-size charge corrections, 19 runs: 2 to 4 s each on 4 vCPUs, summing to 53 s.", "Its runs, timed or not, include those on the perfect crystal, and the semilocal search for the defect's structures."]}}